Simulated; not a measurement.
{"formula": "AgBiO2", "space_group": "P6_3/mmc", "property": "effective masses", "method": {"name": "r²SCAN without spin–orbit coupling or phonons, as the bare bands' conductivity masses, averaged over each edge's carriers at 300 K", "program": "The DFT code and BoltzTraP2 26.3.1", "known_error": "Without spin–orbit coupling, masses in compounds of Tl, Pb, Bi, Po or At can be far off, and in our tests on two lead chalcogenides were about four times the measured ones or more."}, "notes": ["A carrier's mass is the harmonic mean over directions.", "The distance to the next band is the least at one k-point, among the states within 0.1 eV of the edge.", "Spin–orbit coupling on its heavy atoms can change the masses markedly.", "The remaining notes are on the crystal's structure and ground state.", "r²SCAN puts Cu's and Ag's filled d levels too high, so such a compound's gap is typically 0.8 to 1.5 eV too narrow, and can close.", "With spin–orbit coupling a gap in r²SCAN is usually too narrow, so it needn't be nearer the real one than the gap without."], "caution": "The crystal's structure or ground state is in some doubt; see the notes after the results.", "structure": {"cell": {"a": 3.652, "c": 12.726}, "sites": [["Ag", "2c", "1/3", "2/3", 0.25], ["Bi", "2a", 0, 0, 0], ["O", "4f", "1/3", "2/3", 0.0882]], "relaxed_in": "r²SCAN", "starting_structure": "a calculated one from the Alexandria database"}, "values": {"electron_mass_mₑ": 0.47, "electron_masses_by_direction_mₑ": {"in the ab plane": 0.39, "along c": 0.74}, "electron_density_of_states_mass_mₑ": 0.47, "effective_density_of_conduction_states_at_300_K_per_cm3": 8.2e+18, "conduction_bottom_at": "Γ", "distance_to_the_next_conduction_band_eV": 0.34, "hole_mass_mₑ": 1.3, "hole_masses_by_direction_mₑ": {"in the ab plane": 1.6, "along c": 0.89}, "hole_density_of_states_mass_mₑ": 2.0, "effective_density_of_valence_states_at_300_K_per_cm3": 7.3e+19, "valence_top_at": "K", "distance_to_the_next_valence_band_eV": 0.3}, "ground_state": {"method": "r²SCAN", "program": "dft", "energy_above_hull_meV_per_atom": 102, "magnetic_order": "none"}, "notes_on_the_results": {"notes": ["The remaining notes are on the crystal's structure and ground state.", "Another structure of this formula, one from the Materials Project in space group P2_1/m, lies 89 meV per atom below the crystal."]}, "run_times": {"this_property": ["r²SCAN single point with band energies, 4 runs (8 atoms, 243 k-points): from 9 s (bands at 35 k-points) to 15 s (bands at 155 k-points) on 4 vCPUs (AMD EPYC), summing to 47 s.", "r²SCAN single point with band energies, 2 runs (8 atoms, 243 k-points, bands at 320 k-points): 8 s each on 16 vCPUs (AMD EPYC).", "BoltzTraP2, band interpolation and Boltzmann transport (8 atoms, 4 bands, 290 irreducible k-points): 29 s on 4 vCPUs (Intel Xeon).", "Together these used 9.3 vCPU-minutes."]}}